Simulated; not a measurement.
{"formula": "RbSbS2", "space_group": "P-1", "property": "vacancy", "of": {"defect": "S vacancy", "site": ["S", "2i", 0.2915, 0.3754, 0.6239], "charge": 0}, "method": {"name": "r²SCAN+rVV10 supercell, relaxed in a fixed cell", "program": "dft", "known_error": "In 25 pure metals the vacancy's energy was 0.3 eV from the measured one on average and up to 1.1 eV off, and five vacancies other than O's in compounds with a gap were 0.2 to 1.1 eV too low; no alloy or metallic compound was checked, and of magnetic compounds only two oxides, whose O vacancies were 0.3 and 0.9 eV too high."}, "notes": ["It is in a supercell of 64 atoms that repeats every 12.7 Å.", "In the compound the chemical potential of S is at most its element's, and wherever it is lower, the vacancy costs less by as much.", "Only the neutral defect was calculated, though in a crystal with a gap a charged one may cost less.", "An element's sites are numbered in the order in which the structure lists them.", "The values leave out spin–orbit coupling.", "The remaining notes are on the crystal's structure and ground state.", "A measured crystal that otherwise matches it is reported with a distortion to a lower symmetry, which the calculated one lacks.", "The gap in r²SCAN+rVV10 is typically 20 to 30% too narrow, by our tests."], "caution": "The crystal's structure or ground state is in some doubt; see the notes after the results.", "structure": {"cell": {"a": 6.45, "b": 6.467, "c": 12.095, "alpha": 101.11, "beta": 99.47, "gamma": 103.97}, "sites": [["Rb", "2i", 0.1702, 0.4361, 0.3466], ["Rb", "2i", 0.2118, 0.8907, 0.0778], ["Sb", "2i", 0.2843, 0.9877, 0.5868], ["Sb", "2i", 0.3051, 0.4161, 0.8463], ["S", "2i", 0.2611, 0.0235, 0.8179], ["S", "2i", 0.2915, 0.3754, 0.6239], ["S", "2i", 0.3056, 0.4226, 0.0922], ["S", "2i", 0.3285, 0.983, 0.3665]], "relaxed_in": "r²SCAN+rVV10", "starting_structure": "a calculated one from the Materials Project"}, "values": {"formation_energy_with_its_atom_put_in_its_element_eV": 1.55, "the_same_with_no_atom_moved_eV": 2.05, "element_as": "orthorhombic S₈ (space group Fddd)", "change_of_net_moment_muB": 0.0}, "ground_state": {"method": "r²SCAN+rVV10", "program": "dft", "energy_above_hull_meV_per_atom": 0, "magnetic_order": "none"}, "notes_on_the_results": {"notes": ["Of the sites that DFT relaxed, the cheapest is S2.", "Relaxing moves the nearest atoms: 2 Sb by 0.05 to 0.49 Å inwards. The only distance that shortens by 0.4 Å or more, to under 3.6 Å, is Sb–Sb, from 3.72 to 3.00 Å.", "The crystal's gap in r²SCAN+rVV10 is 2.14 eV, and the vacancy leaves no level deep in it, and no free electrons or holes. Its filled levels lie up to about 0.3 eV above the valence band, so any electrons that it frees lie there or lower.", "A learned potential (PET-OMat) gave DFT its first guesses, and found no other low minimum by pushing the atoms around this vacancy. From the undistorted crystal, DFT reached the same energy. Also relaxed: S4, 0.10 eV higher (its largest move is Sb's 0.40 Å, its shortest new contact is Sb–Sb at 3.07 Å and its highest filled level lies about 0.4 eV above the valence band); S1, 0.15 eV higher (its largest move is Sb's 0.49 Å, its shortest new contact is Sb–Sb at 3.03 Å and its highest filled level lies about 0.4 eV above the valence band); S3, 0.25 eV higher (its largest move is Sb's 0.37 Å, its shortest new contact is Sb–Sb at 3.30 Å and its highest filled level lies about 0.7 eV above the valence band).", "The remaining notes are on the crystal's structure and ground state.", "Only estimates put some other structures of this formula higher, so one may still be lower. They rest partly on a stored DFT result in the DFT code's r²SCAN, shifted by a fit to the scale of the DFT code's r²SCAN+rVV10, and partly on a structure that a learned potential relaxed, and DFT didn't."]}, "run_times": {"this_property": ["The learned potential PET-OMat, relaxations of a supercell with a vacancy (63 atoms, 4 defect positions): 62 s on 16 vCPUs (AMD EPYC).", "r²SCAN+rVV10 relaxation in a fixed cell, 9 runs (4 k-points): from 32 s (63 atoms, 7 steps) to 50 s (63 atoms, 10 steps) on 16 vCPUs (AMD EPYC), summing to 5.8 min.", "r²SCAN+rVV10 single point, 23 runs: from 8 s (16 atoms, 48 k-points) to 50 s (63 atoms, 4 k-points, spin-polarised) on 16 vCPUs (AMD EPYC), summing to 11 min.", "r²SCAN+rVV10 single point (16 atoms, 16 k-points): 11 s on 4 vCPUs (AMD EPYC).", "Together these used 4.9 vCPU-hours.", "Its runs, timed or not, include those on the perfect crystal, but not any shared ones behind its element's energy."]}}